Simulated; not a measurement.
{"formula": "AgBSe2", "space_group": "C2/c", "property": "surface energy and band edges", "of": {"face": "(0 1 0)", "termination": "2 Se, with Ag at 0.73 Å beneath it as cut"}, "method": {"name": "r²SCAN+rVV10 on a slab, with HSE06 for the band edges that are marked so", "program": "dft", "known_error": "In our tests on ten faces, ionisation energies were on average 0.4 eV off in HSE06 and 0.8 in r²SCAN, and up to 1.1 and 1.7 too low (MgO), and seven faces' affinities 0.3 and 0.4 eV off on average, and up to 0.9 and 1.2; the surface energy is untested."}, "notes": ["Layers, chains or molecules can stay where the learned potential left them, with forces under the limit, so the outer atoms' moves are unsure.", "The cut breaks only long contacts, 10.7 Ag–Se (3.27 Å) per nm², for the two new faces together.", "The slab is bare and stoichiometric. A learned potential (PET-OMat) chose its cut and starting positions, from which r²SCAN+rVV10 relaxed it, with its middle held. A reconstruction may have been missed.", "The remaining notes are on the crystal's structure and ground state.", "r²SCAN+rVV10 puts Cu's and Ag's filled d levels too high, so such a compound's gap is typically 0.6 to 1.1 eV too narrow, and can close."], "caution": "The crystal's structure or ground state is in some doubt; see the notes after the results.", "structure": {"cell": {"a": 8.264, "b": 8.425, "c": 5.49, "beta": 124.55}, "sites": [["Ag", "4e", 0, 0.0447, 0.25], ["B", "4e", 0, 0.492, 0.25], ["Se", "8f", 0.16, 0.3693, 0.6454]], "relaxed_in": "r²SCAN+rVV10", "starting_structure": "a calculated one from the Alexandria database", "slab": {"atoms": 40, "thickness_A": 21.1, "surface_cell": {"a": 5.49, "b": 6.85, "gamma": 96.7}}}, "values": {"surface_energy_J_per_m2": 0.26, "ionisation_energy_eV": 5.32, "electron_affinity_eV": 3.95, "ionisation_energy_hse06_eV": 5.62, "electron_affinity_hse06_eV": 3.69, "gap_at_face_eV": 1.37, "tensile_surface_stress_averaged_over_directions_N_per_m": 0.5, "outer_atoms_move_out_from_slab_middle_A": {"Se": 0.07}}, "ground_state": {"method": "r²SCAN+rVV10", "program": "dft", "energy_above_hull_meV_per_atom": 86, "magnetic_order": "none"}, "notes_on_the_results": {"notes": ["The remaining notes are on the crystal's structure and ground state.", "The crystal's relaxation moved far from the starting structure.", "Another structure of this formula, one built by analogy with a form of CuBSe₂, in space group I-42d, lies 41 meV per atom below the crystal."]}, "run_times": {"this_property": ["The learned potential PET-OMat, first guess at the structure, which DFT may not use (8 atoms): 10 s on 4 vCPUs (AMD EPYC).", "The learned potential PET-OMat, screening and relaxations of candidate slabs, 3 runs (at most 128 atoms): from 46 s (1 face) to 4.9 min (12 faces) on 16 vCPUs (AMD EPYC), summing to 7.5 min.", "r²SCAN+rVV10 relaxation in a fixed cell, 6 runs (cell with vacuum): from 13 s (24 atoms, 9 k-points, 5 steps) to 77 s (32 atoms, 6 k-points, 19 steps) on 16 vCPUs (AMD EPYC), summing to 4.1 min.", "r²SCAN+rVV10 single point, 5 runs: from 9 s (8 atoms, 72 k-points) to 24 s (24 atoms, 12 k-points, cell with vacuum) on 4 vCPUs (AMD EPYC), summing to 68 s.", "r²SCAN+rVV10 single point, 5 runs (12 k-points, cell with vacuum): from 15 s to 34 s (both of those: 40 atoms) on 16 vCPUs (AMD EPYC), summing to 1.9 min.", "r²SCAN+rVV10 single point with band energies (40 atoms, 12 k-points, bands at 29 k-points, cell with vacuum): 45 s on 16 vCPUs (AMD EPYC).", "r²SCAN+rVV10 single point with band energies, 2 runs (8 atoms, bands at 1 k-point): 7 s (45 k-points) and 9 s (100 k-points) on 4 vCPUs (AMD EPYC).", "HSE06 single point with band energies (8 atoms, 100 k-points, bands at 5 k-points): 24 s on 16 vCPUs (AMD EPYC).", "HSE06 single point (24 atoms, 6 k-points, cell with vacuum): 39 s on 16 vCPUs (AMD EPYC).", "Together these used 4.2 vCPU-hours.", "These runs were for 5 cuts of its faces together."]}}